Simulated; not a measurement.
{"formula": "Sr3La2Pt4Zn2", "space_group": "P-3m1", "property": "Bader charges", "method": {"name": "r²SCAN+rVV10, with Bader's analysis of the density", "program": "our DFT code", "known_error": "In our tests on over 100 crystals, our DFT code's and VASP's mean charges of an element differed by 0.01 e in the median, and by about 0.3 e at most, in perchlorates, where our DFT code's match a calculation with all the electrons."}, "notes": ["Sites are numbered by element in the order of the structure's list, and are given only where an element's atoms differ by 0.05 e or more.", "A Bader charge is not an oxidation state: in a salt it's usually smaller, and in an alloy it also counts how the atoms share the space.", "Our own script averages the atoms' charges, and gives any maximum of the density on a bond between two like atoms of a non-metal or metalloid to those atoms.", "Electrons between the atoms, as in an electride, count as an atom's unless the density has a maximum there.", "The values leave out spin–orbit coupling."], "structure": {"cell": {"a": 4.335, "c": 18.219}, "sites": [["Sr", "1a", 0, 0, 0], ["Sr", "2c", 0, 0, 0.2318], ["La", "2d", "1/3", "2/3", 0.413], ["Pt", "2d", "1/3", "2/3", 0.1157], ["Pt", "2d", "1/3", "2/3", 0.662], ["Zn", "2d", "1/3", "2/3", 0.8831]], "relaxed_in": "r²SCAN+rVV10", "starting_structure": "a calculated one from the Alexandria database"}, "values": {"mean_charges_e": {"Sr": 1.38, "La": 1.08, "Pt": -1.61, "Zn": 0.07}, "charges_of_unlike_sites_e": {"Pt1": -1.46, "Pt2": -1.77}, "mean_basin_volumes_Å3": {"Sr": 19.0, "La": 32.0, "Pt": 34.9, "Zn": 18.0}}, "ground_state": {"method": "r²SCAN+rVV10", "program": "our DFT code", "energy_above_hull_meV_per_atom": 103, "magnetic_order": "none"}, "run_times": {"this_property": ["Our DFT code, r²SCAN+rVV10 single point with Bader charges (11 atoms, 441 k-points): 25 s on 16 vCPUs (Intel Xeon)."]}}